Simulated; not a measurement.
{"property": "capture of carriers at a defect's level", "host": "germanium", "formula": "Ge", "space_group": "Fd-3m", "defect": "Nb on a site of Ge", "symbol": "Nb_Ge", "level": "(0/-1)", "series": ["Capture at the levels of Nb_Ge in germanium", "Capture at the (0/-1) level of Nb_Ge in germanium, alone and with a neighbouring defect", "Capture at the (0/-1) level of defects on a site of Ge in germanium", "Capture at the (0/-1) level of Nb on a group-IV site, in several hosts"], "method": "Every value is calculated by DFT, and not measured, in our plane-wave PAW DFT code. Each is under its method's name: the screened hybrid HSE06; DD-r²SCAN, which is r²SCAN with a share of 1/ε∞ = 0.065 of unscreened exact exchange; the middle-range hybrid HISS; or plain r²SCAN, whose gap is too narrow. The cell has 216 sites, on the measured lattice (at 298 K, doi:10.1107/S0021889875010965), with a shifted 2×2×2 k-mesh and smooth cutoffs centred on 360 eV (HSE06 and HISS) and 390 eV (DD-r²SCAN and r²SCAN). The defect's runs and the band edges take large frozen cores for Ge. Each charge's start came from a search of many sites, shapes and spins in r²SCAN and HSE06. HSE06 relaxed those starts. To find two states that a downhill path joins, one charge's structure is then given the other charge and relaxed. Each method relaxed both states at those spins, and followed each along the line through the minima, with closed shells kept unpolarised. Lower electronic states were searched for at both minima's structures, and not at the other points. The points take a looser SCF tolerance than the default, which moved a test's energy by under 0.2 meV. Where the carrier leaves its orbital on the defect, the difference of the two curves is extended as a straight line. Levels have Kumagai and Oba's correction (Phys. Rev. B 89, 195205), and count from that method's own band edges. Cross-sections follow Alkauskas, Yan and Van de Walle (Phys. Rev. B 90, 075202), on each method's anharmonic curves. All take HSE06's electron–phonon coupling with the bands within 26 meV of the edge, uncorrected for the cell's charge, and a point charge's Sommerfeld factor at HSE06's harmonic mean mass. That analysis is by our own code. There is no spin–orbit coupling, dispersion term, vibrational entropy or narrowing of the gap by vibrations.", "lab_check": {"result": "This kind missed most of the marks that were set before it was compared with measurements. Only its levels passed. The figures are HSE06's, mostly for Si, Ge and GaN, and no gate oxide or silicon nitride was checked.", "levels": "Passed in HSE06 and DD-r²SCAN, and missed in the other two. 55 of 57 were found, and missed by 0.13 eV on average (10% of the gap), and by up to 0.67. DD-r²SCAN's missed by 0.13, HISS's by 0.18 and r²SCAN's by 0.28. Differences within a host missed by 0.14 eV, which is 90% of their mean size, though those over 0.2 eV had the right sign in 93% of pairs. The only three in oxides (Ga₂O₃ and ZnO) were all about 0.4 eV too shallow (34 to 71% of their depth). HSE06's gaps of GaN and AlN are 8% too narrow, and the other hybrids' 5 to 16% too wide. Oxides' gaps may be further off.", "relaxation_energies": "Missed. 20 were too large by 0.17 eV on average (53% of the measured mean), as an offset and not a factor, and the other hybrids' were larger still. In GaN about 0.07 eV of that comes from how the measured ones are defined. Changes within a host were good to 28%, and those over 0.1 eV had the right sign in 96% of pairs. Ten phonon energies were 37% too low, largely as they leave out the ions beyond the cell.", "light": "Missed. All 16 energies were too low, by 0.45 eV on average (17%; DD-r²SCAN's missed by 12% and HISS's by 11%) and by up to 1.3 in ZnO, though changes over 0.2 eV within a host all had the right sign. Ten widths in GaN were within 11% on average, but their order was unreliable.", "cross_sections": "Missed badly. 30 of 44 got a value. The 16 that release under three times their relaxation energy were off by a median factor of 10, and by up to 10⁵. The other 14 were off by a median factor of about 6,000, and by up to 10¹⁰ or more, nearly all too low, as were all 7 at attractive centres.", "barriers": "Missed. The cross-sections' own had a value for only 11, which missed by 0.02 eV on average, or as much as their size. Of the 16 classical barriers on the curves, 8 were under 0.1 eV, and the rest were 0.12 to 2.3 eV. So a high barrier or a small cross-section here doesn't show that the real capture is slow."}, "known_error": "A random sample, of 69 levels of 25 defects, was repeated in HSE06 in a cell about twice as large, at one k-point. In gaps over 2 eV the levels moved by 0.3% of the gap on average, the relaxation energies by 1.5% of their mean and the barriers by 5% of theirs. In narrower gaps those were 1.3%, 7% and 27%, the last mostly in a few cases. Cross-sections typically moved under twofold, but at worst by over 10⁵ (in Ge). By the later, fuller set of those repeats, about one in nine distances between the minima, and one in seven Huang–Rhys factors, moved by 10% or more. Searching 26 crossings in all coordinates changed their barriers by about 20% of their mean, and lowered 5 by over 0.1 eV. In a small cell, VASP's HSE06 repeated 172 sums of the two relaxation energies to 0.3% of their mean in the wider gaps, and to 0.5% in the narrower. In one more it ended in another electronic state, and was 55% higher. A barrier that rests on an extended curve is rough. Searching 47 defects again, with three times the random moves, found a state that was over 0.1 eV lower at 5 of their 154 stable charges (3%), all in oxides.", "definitions": "Q is the mass-weighted distance along the straight line from the higher charge's minimum (x = 0) to the lower's (x = 1). A charge's relaxation energy is its energy at the other's structure above its own minimum. Its phonon energy is from the cell's curvature along Q about that minimum, and its Huang–Rhys factor counts the phonons in its relaxation. A barrier on the curves is the least classical energy at which the two states meet, with the carrier at its band's edge. Tunnelling or a crossing off the line can make a real activation energy far lower, and a repulsive centre's field adds to it. Marcus's is (released − λ)²/4λ, for the mean relaxation energy λ, where the two are within twofold. A capture is inverted if it releases more than the final charge's relaxation energy. Light's energies are vertical ones, between the level and that band's edge. They're given where they lie in the gap and both charges keep the carrier on the defect, and don't show that it glows. A width is at half height, for a Gaussian. It takes one vibration along the line for all those in the cell, and so is narrower than they would give wherever soft and stiff ones both take part. A cross-section is for direct capture by many phonons alone, into one final structure, and is the coefficient over √(3kT/m), with the density-of-states mass. It leaves out capture through excited or hydrogen-like states, other vibrations, Auger capture and light, so a real one can be far larger. The carrier is taken to be in its band, though many oxides trap holes by themselves. A host's atom between the sites, with an empty site beside it, has sometimes just swung aside by about 1 Å, with its bonds whole. A small v is a vacancy.", "notes_with_values_in_HSE06_unless_they_name_another_method": ["Some of these results are doubtful; see the notes after them."], "band_gap_eV": {"HSE06": 0.79, "DD-r²SCAN": 0.7, "HISS": 1.06, "r²SCAN": 0.45}, "level_above_valence_band_eV": {"HSE06": 0.15, "DD-r²SCAN": 0.08, "HISS": 0.27, "r²SCAN": -0.01}, "distance_between_the_minima_u½Å": {"HSE06": 1.07, "DD-r²SCAN": 1.0, "HISS": 1.02, "r²SCAN": 0.98}, "longest_move_of_an_atom_Å": {"HSE06": 0.03, "DD-r²SCAN": 0.03, "HISS": 0.03, "r²SCAN": 0.02}, "states": [{"charge": 0, "net_spin_μB": 1, "structure_in_HSE06": "One Nb lies on a 4-fold site of Ge, with 4 Ge at 2.54 Å.", "relaxation_energy_eV": {"HSE06": 0.03, "DD-r²SCAN": 0.03, "HISS": 0.03, "r²SCAN": 0.03}, "phonon_energy_meV": {"HSE06": 15, "DD-r²SCAN": 16, "HISS": 16, "r²SCAN": 15}, "Huang_Rhys_factor": {"HSE06": 2.1, "DD-r²SCAN": 1.9, "HISS": 2.1, "r²SCAN": 1.8}}, {"charge": -1, "net_spin_μB": 2, "structure_in_HSE06": "One Nb lies on a 4-fold site of Ge, with 4 Ge at 2.53 Å.", "relaxation_energy_eV": {"HSE06": 0.03, "DD-r²SCAN": 0.03, "HISS": 0.03, "r²SCAN": 0.03}, "phonon_energy_meV": {"HSE06": 15, "DD-r²SCAN": 16, "HISS": 17, "r²SCAN": 16}, "Huang_Rhys_factor": {"HSE06": 2.1, "DD-r²SCAN": 1.9, "HISS": 2.1, "r²SCAN": 1.8}}], "electron_capture": {"reaction": "Nb_Ge(0) + e⁻ → Nb_Ge(-1)", "centre": "neutral", "energy_released_eV": {"HSE06": 0.64, "DD-r²SCAN": 0.62, "HISS": 0.79, "r²SCAN": 0.46}, "barrier_on_the_curves_eV": {"HSE06": "over 2.5", "DD-r²SCAN": "over 2.5", "HISS": "over 2.5", "r²SCAN": 1.54}, "Marcus's_barrier_eV": {"HSE06": "over 2.5", "DD-r²SCAN": "over 2.5", "HISS": "over 2.5", "r²SCAN": 1.67}, "emitted_light_eV": {"HSE06": 0.61, "DD-r²SCAN": 0.59, "HISS": 0.76, "r²SCAN": 0.43}, "its_width_at_0_K_eV": {"HSE06": 0.05, "DD-r²SCAN": 0.05, "HISS": 0.06, "r²SCAN": 0.05}, "absorbed_light_that_frees_the_carrier_eV": {"HSE06": 0.67, "DD-r²SCAN": 0.65, "HISS": 0.83}, "doubts_on_the_cross_section": "In HSE06 the capture releases over three times its relaxation energy, where one vibration gives far too little, and other routes usually take over.", "direct_multiphonon_cross_section_at_300_K_cm²": {"HSE06": "under 1e-24", "DD-r²SCAN": "under 1e-24", "HISS": "under 1e-24", "r²SCAN": "under 1e-24"}, "in_HSE06": {"coupling_eV_per_u½Å": 0.0017, "coupling_taken_at": "Nb_Ge(-1)", "Sommerfeld_factor_at_300_K": 1.0}}, "hole_capture": {"reaction": "Nb_Ge(-1) + h⁺ → Nb_Ge(0)", "centre": "attractive", "energy_released_eV": {"HSE06": 0.15, "DD-r²SCAN": 0.08, "HISS": 0.27, "r²SCAN": -0.01}, "barrier_rests_on_an_extended_curve_in": "HISS", "barrier_on_the_curves_eV": {"HSE06": 0.12, "DD-r²SCAN": 0.02, "HISS": 0.43, "r²SCAN": 0.02}, "Marcus's_barrier_eV": {"HSE06": 0.11, "DD-r²SCAN": 0.02, "HISS": 0.41, "r²SCAN": 0.01}, "emitted_light_eV": {"HSE06": 0.12, "DD-r²SCAN": 0.05, "HISS": 0.23}, "its_width_at_0_K_eV": {"HSE06": 0.05, "HISS": 0.06}, "absorbed_light_that_frees_the_carrier_eV": {"HSE06": 0.19, "DD-r²SCAN": 0.11, "HISS": 0.3}, "doubts_on_the_cross_section": "In HSE06 the capture releases over three times its relaxation energy, where one vibration gives far too little, and other routes usually take over. The coupling along the line is very weak, as it is where symmetry forbids it, so other vibrations, or a band just past the edge, may carry the capture. An attractive centre often captures much faster through its hydrogen-like states.", "direct_multiphonon_cross_section_at_300_K_cm²": {"HSE06": 8.9e-20, "DD-r²SCAN": 8.1e-19, "HISS": 8.2e-23, "r²SCAN": 3.5e-20}, "its_range_among_the_hybrids_in_decades": 4.0, "in_HSE06": {"coupling_eV_per_u½Å": 0.0001, "coupling_taken_at": "Nb_Ge(0)", "Sommerfeld_factor_at_300_K": 3.2, "coefficient_at_300_K_cm³_per_s": 1.7e-12, "cross_section_cm²": {"150 K": 2.7e-20, "450 K": 1.6e-19}, "its_activation_energy_near_300_K_eV": 0.04}}, "agreement_between_methods": {"the_level_lies": {"in the gap's lower half": "HSE06, DD-r²SCAN and HISS", "outside the gap": "r²SCAN"}, "the_lower_barrier_on_the_curves_is": {"the hole's": "HSE06, DD-r²SCAN, HISS and r²SCAN"}, "the_electron's_capture_is": {"inverted": "HSE06, DD-r²SCAN, HISS and r²SCAN"}, "the_hole's_capture_is": {"inverted": "HSE06, DD-r²SCAN and HISS", "not inverted": "r²SCAN"}, "range_of_λ_among_the_hybrids_as_percent_of_its_mean": 12}, "atoms_in_HSE06": {"orbital_that_takes_the_carrier": "By Löwdin's projections at x = 0.5 and one k-point, which can make like atoms differ, it has 74% on Nb1 (mostly d), and 2% on the half of the atoms that is furthest from the defect.", "bonds_and_near_distances_that_change_most_Å_from_0_to_-1": ["Ge5–Ge3 2.453 → 2.438", "Ge6–Ge4 2.453 → 2.438", "Ge1–Ge7 2.453 → 2.438", "Ge8–Ge2 2.453 → 2.438", "Ge5–Ge9 2.450 → 2.438", "Ge6–Ge10 2.450 → 2.438"], "columns": "atom | place at x = 0, in Å from the defect's middle | move to x = 1, in Å | moments at x = 0 and 1, in μB", "nearest_atoms": ["Nb1 | 0.00 0.00 0.00 | 0.00 0.00 0.00 | 0.84 1.52", "Ge1 | -1.48 1.46 -1.46 | 0.02 0.00 0.00 | 0.02 0.05", "Ge2 | -1.48 -1.46 1.46 | 0.02 0.00 0.00 | 0.02 0.05", "Ge3 | 1.48 -1.46 -1.46 | -0.02 0.00 0.00 | 0.02 0.05", "Ge4 | 1.48 1.46 1.46 | -0.02 0.00 0.00 | 0.02 0.05", "Ge5 | -0.01 -2.84 -2.84 | 0.02 -0.01 -0.01 | 0.00 0.01", "Ge6 | -0.01 2.84 2.84 | 0.02 0.01 0.01 | 0.00 0.01", "Ge7 | 0.01 2.84 -2.84 | -0.02 0.01 -0.01 | 0.00 0.01", "Ge8 | 0.01 -2.84 2.84 | -0.02 -0.01 0.01 | 0.00 0.01", "Ge9 | 1.42 -4.25 -4.25 | -0.01 -0.01 -0.01 | 0.00 0.00", "Ge10 | 1.42 4.25 4.25 | -0.01 0.01 0.01 | 0.00 0.00"]}, "curves_in_HSE06": {"columns": "x | Q in u½Å | the cell's energy in eV above its own minimum, of Nb_Ge(0) | of Nb_Ge(-1). Brackets mark a point that the curve leaves out, as one charge's electrons are changing their state there or before it, and a dash one that wasn't obtained.", "points": ["-9.19 | -9.82 | 2.590 | 3.213", "-6.69 | -7.15 | 1.394 | 1.863", "-4.35 | -4.65 | 0.597 | 0.914", "-2.09 | -2.24 | 0.139 | 0.308", "0.00 | 0.00 | 0.000 | 0.032", "0.50 | 0.53 | 0.008 | 0.008", "1.00 | 1.07 | 0.032 | 0.000", "3.07 | 3.28 | 0.302 | 0.141", "5.27 | 5.64 | (0.822) | 0.601", "7.52 | 8.04 | – | 1.399", "9.89 | 10.57 | – | 2.597"]}, "host_crystal": {"primitive_cell_Å": ["0.0000 2.8289 -2.8289", "-2.8285 -2.8288 0.0000", "0.0000 2.8289 2.8289"], "supercell_matrix": [[3, 6, 3], [3, 0, 3], [3, 0, -3]], "nearest_image_Å": 17, "means_over_directions_in_HSE06": {"optical_permittivity": 15.36, "static_permittivity": 15.4}, "masses_of_one_band_and_valley_in_HSE06": {"electron": {"density_of_states": 0.21, "harmonic_mean": 0.12}, "hole": {"density_of_states": 0.39, "harmonic_mean": 0.077}}}, "notes_on_the_results": {"notes_with_values_in_HSE06_unless_they_name_another_method": ["In r²SCAN the level lies outside the gap, so one of the two charges would give up its carrier to a band."]}, "run_times": ["HSE06 relaxation and search for lower electronic states in our DFT code, 2 runs (216 atoms): 67 to 82 s each on one H200.", "HSE06 relaxation and search for lower electronic states in our DFT code (216 atoms): 45 s on one H100.", "HSE06 in our DFT code: both charges' relaxations, the points of both curves, and the searches for lower electronic states (216 atoms): 475 s on one H200.", "HSE06 relaxation of the perfect supercell, and band edges in the primitive cell, in our DFT code (216 atoms): 15 s on one H100.", "HSE06 electron–phonon couplings with the band edges in our DFT code (216 atoms): 404 s on one H200.", "DD-r²SCAN in our DFT code: both charges' relaxations, the points of both curves, and the searches for lower electronic states (216 atoms): 651 s on one H200.", "DD-r²SCAN relaxation of the perfect supercell, and band edges in the primitive cell, in our DFT code (216 atoms): 21 s on one H200.", "HISS in our DFT code: both charges' relaxations, the points of both curves, and the searches for lower electronic states (216 atoms): 526 s on one H200.", "HISS relaxation of the perfect supercell, and band edges in the primitive cell, in our DFT code (216 atoms): 36 s on one H200.", "r²SCAN in our DFT code: both charges' relaxations, the points of both curves, and the searches for lower electronic states (216 atoms): 4,612 s on 32 vCPUs (AMD EPYC).", "r²SCAN relaxation of the perfect supercell, and band edges in the primitive cell, in our DFT code (216 atoms): 46 s on 32 vCPUs (AMD EPYC)."]}